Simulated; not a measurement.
{"formula": "CaEu2AsCl3", "space_group": "P4/mmm", "property": "optical response and colour of a metal", "method": {"name": "r²SCAN+rVV10", "program": "dft", "known_error": "In our tests on 21 metals, its reflectance near 633 nm missed the measured one by 4 percentage points in the median, but by 19 to 28 in copper, TiN and AuAl₂, and in an earlier test by 38 in VN."}, "notes": ["The spectrum is that of independent particles, without local fields or spin–orbit coupling. The free electrons' damping isn't calculated, but taken as 0.1 eV. The transitions between bands are smeared by 0.1 eV, and their lifetimes, which would smooth peaks and dips, are left out.", "A reflectance is a flat surface's at normal incidence, and the colour is that of its mirror reflection in daylight. They and ε are means over polarisations. The film is free-standing and has that mean ε, and the sunlight is AM1.5G. The sphere is far smaller than the wavelength, and a value for a range is a mean over photon energy.", "These are the figures of the magnetic order that is given, and can change much with that order. The plasma energy and colour can be far off if the moments are false. r²SCAN+rVV10 misplaces the f levels of Eu, so the transitions from or to them are unreliable.", "The remaining notes are on the crystal's structure and ground state.", "r²SCAN can make the volume of a compound of divalent Eu 5% too small."], "caution": "Some of these results are doubtful; see the notes after them.", "structure": {"cell": {"a": 5.888, "c": 5.803}, "sites": [["Ca", "1a", 0, 0, 0], ["Eu", "2e", 0, 0.5, 0.5], ["As", "1b", 0, 0, 0.5], ["Cl", "1d", 0.5, 0.5, 0.5], ["Cl", "2f", 0, 0.5, 0]], "relaxed_in": "r²SCAN+rVV10", "starting_structure": "a calculated one from the Open Quantum Materials Database"}, "values": {"unscreened_plasma_energy_of_free_electrons_eV": null, "polarisation_of_plasmon_and_onset": "none, as they are those of the mean ε", "lowest_plasmon_eV": null, "interband_onset_eV": null, "reflectance_percent": {"450 nm": 16, "550 nm": 18, "633 nm": 17, "650 nm": 17}, "permittivity_at_633_nm": {"ε1": 5.2, "ε2": 1.9}, "interband_ε2": {"0.5 eV": 7.1, "0.75 eV": 4.2, "1 eV": 2.6, "1.25 eV": 1.8, "1.5 eV": 1.3, "2 eV": 2.0, "3 eV": 2.7, "5 eV": 2.8}, "colour_CIELAB": {"L*": 49, "a*": -1, "b*": 2, "C*": 2}, "sunlight_absorbed_by_an_opaque_piece_percent": 83, "daylight_through_a_10_nm_film_percent": 75, "width_of_hyperbolic_range_eV": 0.0, "absorption_of_a_small_sphere_in_water_um2_per_um3": {"400 to 700 nm": 8.7, "700 to 1350 nm": 4.3}, "mean_interband_ε2_from_800_to_2500_nm": 3.1}, "ground_state": {"method": "r²SCAN+rVV10", "program": "dft", "energy_above_hull_meV_per_atom": 28, "magnetic_order": "ferromagnetic", "kind_of_order_is_decided_in_this_method": false}, "notes_on_the_results": {"notes": ["In this method it is a semimetal, whose few free carriers depend on how the Fermi level is smeared. Their plasma energy comes out about 0.4 eV (0.5 across c and 0.2 along c), which is too rough to count as a value, and the plasmon gets none either.", "The mean ε₂ of the transitions between bands is already over 1 at 0.3 eV, the lowest energy that is looked at, so no onset is given.", "At 633 nm, depending on the polarisation, it reflects 16% across c and 18% along c, a contrast of 2 points.", "Between 0.5 and 5 eV, a small sphere of it in water absorbs with its most prominent peak at 0.82 eV, where its cross-section for each volume is 5.8 μm² per μm³ and ε is 2.4 + 4.3i for the polarisation that absorbs most. By 5 eV that cross-section has risen further, to 27. The sphere's plasmon needs ε₁ near −3.5 and a small ε₂.", "The remaining notes are on the crystal's structure and ground state.", "The magnetic order is undecided, since the lowest states are too close to rank with confidence.", "r²SCAN puts europium's filled 4f states too high, which often closes a gap, and then makes its magnetic order unreliable. In that functional the crystal's electrons nearly fill whole bands, so the real one may well be a semiconductor.", "r²SCAN+rVV10 can choose the wrong magnetic order in a metal."]}, "run_times": {"this_property": ["r²SCAN+rVV10 single point with independent-particle optics (7 atoms, 432 k-points, 132 bands, k·p interpolation between the k-points, spin-polarised): 53 s on 16 vCPUs (Intel Xeon)."]}}